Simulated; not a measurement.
{"title": "Diffusion of Li through TiN, by Ti vacancies", "series": ["Guests in TiN, on the Ti site", "Li in conducting nitrides, on a metal's site"], "method": "Plane-wave PAW DFT in our DFT code, in a neutral periodic cell of the ideal crystal, of fixed size, at 0 K, with no zero-point energy or spin–orbit coupling. The learned potential PET-OMat-S 1.0 proposed starting structures, and gives none of the values. r²SCAN relaxed them with quicker settings: a 2×2×2 k-mesh, a smearing of 0.2 eV, coarser grids, larger cores for a host's late metals, and plane waves that fade out around 390 eV. r²SCAN's energies are single points at those structures, on a 6×6×6 mesh (interpolated from a coarser one) with that cutoff at 510 eV and a search for lower electronic and magnetic states, and are extrapolated from a smearing of 0.1 eV to none. PBEsol, RPBE and optB86b-vdW gave single points on the coarse mesh, with spin only where r²SCAN has moments and with those structures stretched to each one's own lattice, and take r²SCAN's correction for the mesh.", "search": "The potential found 4 forms and tried 24 paths between them. r²SCAN then made 5 relaxations, screened the saddles that could matter by single points, and made 2 climbing-image elastic bands, from bent starts. No saddle's vibrations were calculated. The search allows one vacancy, within 5.4 Å of the guest, and at most one host atom on a wrong site, so it leaves out clusters of vacancies. This is diffusion through the perfect lattice, while in a real film grain boundaries are often much faster.", "definitions": "The migration barrier is the highest saddle of the lowest path found on which the guest can travel without end, over the defect's lowest form. The pair has to travel as a whole, so the vacancy must also get round the guest, or leave it and come back. A binding energy is positive where the two attract. The activation energies are the highest saddle over the lone guest on its site, with and without the cost of making the vacancy, and hold at low temperature while few guests are paired. But where a vacancy costs less than the binding energy, most guests on these sites are paired in equilibrium, so the one with equilibrium vacancies counts from the pair, and equals the migration barrier. Clusters aren't allowed for. A guest that prefers another sort of site has to pay that difference too. A removed host atom goes to a reservoir at either of two limits. Each is where the host meets that pure element (hexagonal close-packed Ti; N₂ gas) or, if that comes first, where the other element's vacancies cost nothing. Each method has its own limits, which are named as in r²SCAN. These are outer bounds, which ignore antisites, the host's other compounds and any that the guest would form. A relaxation volume is by how much the defect would swell a free crystal, and directions are on the conventional cell's three axes.", "known_errors": "Against measurements, the main method's activation energies with equilibrium vacancies, taken at a pure element's chemical potential or midway between the two and not at these records' narrower limits, were 51% off on average (2.25 eV, and at worst 101% too high, for Mo in MoSi₂) for 10 cases in TiC, ZrC, NbC, NiAl, MoSi₂, TiSi₂, CoSi₂ and TiN, and 9 were too high. That misses our mark for the values. The other functionals erred alike. The cell's size and the search's limits explain a part. The rest, which wasn't tested, is probably that real samples are off stoichiometry, and diffuse by clusters of defects or along boundaries. So diffusion in a real film may be many decades faster. The barrier wasn't checked apart from the other terms. In tests, a final mesh 1.6 times as dense moved 9 barriers by 0.01 eV on average (0.4% of their size, and 0.03 eV at most), and 21 vacancies' formation energies by 0.03 eV on average (1.4% of their size, and 0.13 eV at most). Cells of twice the size moved 14 barriers by 0.09 eV on average (3.0% of their size, and 0.39 eV at most), and 12 vacancies' formation energies by 0.07 eV on average (2.3% of their size, and 0.29 eV at most). VASP in our DFT code's place moved 7 barriers by 0.01 eV on average (0.3% of their size, and 0.02 eV at most), and 4 vacancies' formation energies by 0.01 eV on average (0.3% of their size, and 0.02 eV at most). The search can miss a lower path or form. Of 53 routes that a test searched again, twice as hard and with other potentials, 4 ended with a saddle or a resting form over 0.1 eV lower, and 2 with one that much higher, by up to 23% of the barrier. Binding energies are less sure in proportion. The denser mesh moved 7 of them by 0.03 eV on average (9% of their size, and 0.06 eV at most), and the larger cells moved 10 by 0.04 eV (10%, and 0.14 eV at most).", "host": {"name": "TiN", "structure": "rock salt", "space_group": "Fm-3m (225)", "r²SCAN lattice constants, Å": [4.232, 4.232, 4.232], "r²SCAN bulk modulus, GPa": 296, "supercell": "128 sites, at least 11.97 Å from their images", "formation energy, eV per atom": {"r²SCAN": -1.95, "PBEsol": -1.93, "RPBE": -1.52, "optB86b-vdW": -1.94}, "r²SCAN mean Bader charges, e": {"Ti": 1.83, "N": -1.83}, "r²SCAN chemical potentials, in eV from the pure elements'": {"Ti-rich (where N vacancies cost nothing)": {"Ti": -0.89, "N": -3.01}, "N-rich (where Ti vacancies cost nothing)": {"Ti": -3.11, "N": -0.8}}}, "values": {"migration barrier, eV": {"r²SCAN": 3.31, "PBEsol": 3.45, "RPBE": 3.04, "optB86b-vdW": 3.35}, "vacancy's formation energy, eV": {"against pure Ti": {"r²SCAN": 3.11, "PBEsol": 3.63, "RPBE": 2.75, "optB86b-vdW": 3.46}, "Ti-rich (where N vacancies cost nothing)": {"r²SCAN": 2.22, "PBEsol": 2.54, "RPBE": 1.76, "optB86b-vdW": 2.52}, "N-rich (where Ti vacancies cost nothing)": {"r²SCAN": 0.0, "PBEsol": 0.0, "RPBE": 0.0, "optB86b-vdW": 0.0}}, "activation energy with equilibrium vacancies, eV": {"Ti-rich (where N vacancies cost nothing)": {"r²SCAN": 5.59, "PBEsol": 6.04, "RPBE": 4.86, "optB86b-vdW": 5.91}, "N-rich (where Ti vacancies cost nothing)": {"r²SCAN": 3.38, "PBEsol": 3.5, "RPBE": 3.09, "optB86b-vdW": 3.4}}, "binding energy of the lowest pair, eV": {"r²SCAN": -0.06, "PBEsol": -0.06, "RPBE": -0.05, "optB86b-vdW": -0.05}, "activation energy at a fixed concentration of vacancies, eV": {"r²SCAN": 3.38, "PBEsol": 3.5, "RPBE": 3.09, "optB86b-vdW": 3.4}, "r²SCAN binding energy of a pair 5.18 Å apart, eV": -0.06, "the path's highest hop that moves the guest": {"in which": "the guest moves 2.8 Å", "its top over the lowest pair, eV": {"r²SCAN": 1.72, "PBEsol": 1.76, "RPBE": 1.56, "optB86b-vdW": 1.73}}, "directions": "That barrier is for travel in all three dimensions.", "agreement": "r²SCAN, PBEsol, RPBE and optB86b-vdW put the migration barrier from 3.04 to 3.45 eV, a spread of 12% of r²SCAN's value."}, "rates": {"about": "Each is log₁₀ of a rate in s⁻¹, as ν exp(−E/kT) with that functional's energy. ν is 6.1 THz, the frequency in a sine-shaped well of the limiting hop's r²SCAN height, length and mass. That leaves out the entropy and the number of equivalent hops, which can add two or more decades, and an error of 0.1 eV is 0.75 decades at 400 °C.", "one pair's passages over the highest saddle": {"100 °C": {"r²SCAN": -32.0, "PBEsol": -33.8, "RPBE": -28.3, "optB86b-vdW": -32.4}, "400 °C": {"r²SCAN": -12.0, "PBEsol": -13.0, "RPBE": -10.0, "optB86b-vdW": -12.3}, "800 °C": {"r²SCAN": -2.8, "PBEsol": -3.4, "RPBE": -1.5, "optB86b-vdW": -2.9}}}, "the lowest form, in r²SCAN": {"form": "The guest is on a site of Ti, 0.01 Å from its centre. Empty site: Ti (5.2 Å from the guest).", "guest's nearest atoms' distances, Å": {"N": [2.14, 2.14, 2.14, 2.15, 2.16, 2.16]}, "guest's Bader charge, e": 0.88, "guest's Bader volume, Å³": 2.7, "guest's moment, μB": 0.0, "relaxation volume, Å³": -5.1, "atoms around the guest (x y z from it, Å)": "N 0.00 0.00 2.14; N 0.00 2.14 -0.01; N 2.14 0.00 -0.01; N 0.00 -2.15 -0.01; N -2.15 0.00 -0.01; N -0.01 -0.01 -2.16; Ti 2.08 2.08 -0.05; Ti 0.00 -2.09 2.08; Ti -2.09 0.00 2.08; Ti -2.09 2.08 -0.01; Ti 2.08 -2.09 -0.01; Ti 0.00 2.08 -2.10; Ti 2.08 0.00 -2.10; Ti -2.10 -2.10 -0.01; Ti 0.00 -2.09 -2.10; Ti -2.09 0.00 -2.10; Ti 0.04 2.08 2.13; Ti 2.08 0.04 2.13"}, "the highest saddle, in r²SCAN": {"on a hop in which": "an atom of Ti moves 2.79 Å", "that atom's nearest atoms' distances, Å": {"N": [1.84, 1.89, 1.97, 2.17]}, "guest's nearest atoms' distances, Å": {"N": [1.94, 2.0, 2.04, 2.22, 2.32, 2.49], "Ti": [2.41]}, "guest's Bader charge, e": 0.87, "guest's Bader volume, Å³": 2.6, "guest's moment, μB": 0.0, "relaxation volume, Å³": 0.5, "atoms around the guest (x y z from it, Å)": "N 0.18 0.13 -1.93; N -1.98 0.13 0.24; N 0.17 -2.02 0.24; N 0.30 2.18 0.29; N 2.30 0.19 0.23; Ti 1.34 0.97 1.76; N -0.01 -0.04 2.49; Ti -1.93 0.13 -1.87; Ti 0.18 -1.97 -1.87; Ti -1.92 -1.97 0.25; Ti -1.84 2.21 0.31; Ti 0.20 2.22 -1.86; Ti 2.29 0.13 -1.88; Ti 2.26 -1.94 0.30; Ti -1.97 0.17 2.35; Ti 0.21 -2.01 2.35; N -1.93 -1.98 -1.88; Ti 2.40 2.40 0.08; N -1.91 2.24 -1.85"}, "path": {"about": "Energies here are r²SCAN's with the quicker settings, over form A, which is the lowest with the final ones. These hops can be repeated without end, and each round advances the guest by 1.5 Å along [1 0 1] on average.", "forms": {"A": {"energy, eV": 0.0, "form": "The guest is on a site of Ti, 0.01 Å from its centre. Empty site: Ti (5.2 Å from the guest)."}, "B": {"energy, eV": 0.42, "form": "The guest is on a site of Ti, 0.1 Å from its centre. Empty site: Ti (2.9 Å from the guest)."}}, "hops": [{"from": "B", "to": "B", "in which": "an atom of Ti moves 2.79 Å", "top, eV": 3.29}, {"from": "B", "to": "B", "in which": "the guest moves 2.8 Å", "top, eV": 1.72}]}, "run_times": ["r²SCAN relaxation of the perfect supercell, in our DFT code (128 atoms): 56 s on 16 vCPUs (AMD EPYC).", "r²SCAN single points at the full cutoff, on the fine mesh with a search for lower electronic states, and on the coarse mesh, in our DFT code, 7 runs (127 to 128 atoms): 344 to 1,025 s each on 32 vCPUs (AMD EPYC, AMD EPYC 9755, Intel Xeon).", "single points in PBEsol, RPBE, optB86b-vdW, in our DFT code, 4 runs (127 to 128 atoms): 116 to 756 s each on 8 vCPUs (AMD EPYC, Intel Xeon).", "relaxations of a reference crystal or molecule in each functional, in our DFT code, 8 runs (2 atoms): 4 to 13 s each on 8 vCPUs (AMD EPYC).", "a search for forms and paths with the learned potential PET-OMat-S 1.0, which only proposes structures (127 atoms): 363 s on 8 vCPUs (Intel Xeon).", "a stretch of the search for the lowest path, which is many r²SCAN relaxations and elastic bands, in our DFT code (127 atoms): 1,030 s on 16 vCPUs (AMD EPYC).", "a search for single sites' forms with the learned potential PET-OMat-S 1.0, which only proposes structures, 2 runs (127 to 128 atoms): 51 to 436 s each on 4 vCPUs (AMD EPYC).", "r²SCAN relaxations of one site, in our DFT code, 2 runs (127 to 128 atoms): 64 to 66 s each on 8 vCPUs (AMD EPYC)."]}